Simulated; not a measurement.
{"film": "amorphous Ga–Zn oxide (Ga:Zn = 2:1)", "defect": "one added H", "method": "Plane-wave PAW DFT in VASP 6.6.1, with the potentials In_d, Ga_d_GW, Zn, O and H, at 450 eV, in a periodic amorphous cell of about 72 metal atoms, made self-consistent at the one k-point (¼, ¼, ¼). Each run begins with a rough one in PBEsol, which in a charged cell gives a BRMIX warning, as it starts from neutral atoms. Every run is a single point at a structure that r²SCAN relaxed in our DFT code, in a cell that a learned potential had quenched. A defect's structure is a minimum from a search about one site. It needn't be the lowest there, nor its charge the stable one. The cell has one defect for about 100 O, and a uniform background cancels any charge. Its O are matched to the perfect film's by the least movement, which also names any vacant site, and a distance from the defect is from the nearest of that site and its H. r²SCAN and LAK are meta-GGAs, and HSE06 is a screened hybrid. A quadrupole coupling, as NMR sees it, is C_Q = eQV_zz/h, where V_zz is the largest principal value in size of the electric field gradient at the nucleus, with the atoms at rest and no spin. η is that tensor's asymmetry, from 0 to 1, and near 1 the sign of C_Q means little. Q is 2.85783 for ²H, −25.58 for ¹⁷O, 772 for ¹¹⁵In, 107 for ⁷¹Ga and 122 for ⁶⁷Zn, in mb (Pyykkö, Mol. Phys. 116, 1328, 2018), the last good to 8%. The cores are frozen, so their polarisation is left out. The atoms described are any H, any hydroxyl's O, the nearest metal to any H on metal and, where electrons are trapped, the nearby metal or pair of metals whose spheres gain most s electrons in r²SCAN. Beside an H, those must also match the metals that hold the electrons in our DFT code. If that leaves no O or no metal, the most changed one is added, which is that within 4 Å whose 1s level the defect moves most, up or down. In, Ga and Zn count as bonded to O within 2.65, 2.35 and 2.5 Å, and to H within 2.45, 2.2 and 2.25, and H to O within 1.3.", "film's_making": "The film is modelled by 8 cubic, periodic and stoichiometric cells of 168 atoms, with no surface and no hydrogen of their own. A learned potential cooled each from a melt, at 10 K/ps from 1,900 to 700 K, at no pressure. r²SCAN relaxed the cells to zero pressure, though a cube keeps a shear stress of about 1 GPa, and aged them: it put a vacancy (neutral, and +2) or a proton at each O, or a hydride beside each metal atom, relaxed, undid that and relaxed again, and kept any form that was over 0.04 eV lower with no O–O or metal–metal bond. A wider search can still find lower ones. A sputtered or ALD film isn't made so, and its structure may differ.", "known_errors": "Against PySCF's r²SCAN with all electrons in 11 small molecules, the gradients at In, Ga and Zn were on average 10 to 12% too small with the usual potentials, and 2 to 4% with semicore ones, which free the next s and p shells. With either they were about 4% too small at O, and 3% too large at H. In four cells of amorphous InGaZnO₄, semicore potentials raised In's by 10%, Ga's by 9% and Zn's by 4%. No value here is corrected for that. In five defects' cells with the usual potentials, a cutoff of 600 eV or four k-points moved an element's in r²SCAN by under 1% on average. No larger cell was tried, and no second code has repeated a film.", "lab_check": "Against seven measured couplings of Zn, Ga and O in crystalline oxides and hydroxides, r²SCAN's median miss was 20%, which misses our bar of 15%, LAK's 20% and HSE06's 18%. r²SCAN's were 20 to 26% too small at three Ga, 43% at the one Zn, and up to 17% too large at three O. With semicore potentials, which we tried afterwards, its median miss was 18%. We found none at In or H, or in a film.", "series": "Quadrupole couplings: added H atoms in amorphous Ga–Zn oxide (Ga:Zn = 2:1)", "cell": {"name": "cell 2, site 149", "atoms_with_no_defect": "Ga48 Zn24 O96", "side_Å": 12.77, "film's_density_g/cm³": 5.08}, "charge": "−1", "hydrogen_is": "H on metal", "atoms_within_4_Å_of_the_defect_or_described_below,_by_their_numbers_in_this_cell,_xyz_in_Å": "H 168: 0.00 0.00 0.00; Ga 40: -0.19 -0.68 -1.53; Ga 18: 1.49 0.93 0.11; O 166: 1.82 -0.15 -1.64; O 90: -2.05 -0.93 -1.01; O 120: 0.45 1.87 1.65; O 81: 2.30 -0.47 1.28; O 110: 0.90 2.17 -1.31; O 73: 0.32 -2.48 -1.69; O 140: -2.04 -0.98 2.10; O 142: 0.28 -2.70 1.74; Ga 7: -2.75 -1.63 0.54; Ga 4: 1.96 -2.29 1.23; O 154: -0.61 -0.33 -3.35; Ga 47: 1.07 1.13 3.22; O 129: -1.85 1.81 -2.53; Zn 58: -2.83 0.23 -2.27; O 159: 3.17 1.89 0.20; Ga 39: 2.16 1.47 -2.67; Zn 65: 2.33 -2.24 -1.97; Ga 10: -0.84 -1.52 3.38; O 162: 0.81 -0.65 3.68; Ga 1: -0.92 3.18 1.93; O 149: -2.10 -3.38 0.25", "about_this_form": ["This form came from a search for H on metal, which usually isn't the lowest at this charge: in r²SCAN a hydroxyl beside a metal–metal bond is often lower.", "The film doesn't go back once this defect is undone, so its changes include a lasting rearrangement."], "nuclei": [{"nucleus": "²H of atom 168", "is": "an H on metal", "neighbours_(and_how_many_O_each_metal_has)": "Ga at 1.69 Å (4 O), Ga at 1.76 Å (5 O); nearest O at 2.45 and 2.46 Å", "C_Q_MHz": {"r²SCAN": 0.054, "LAK": 0.056, "HSE06": 0.056}, "η": {"r²SCAN": 0.63, "LAK": 0.61, "HSE06": 0.62}}, {"nucleus": "¹⁷O of atom 110", "is": "the most changed O within 4 Å", "neighbours_(and_how_many_O_each_metal_has)": "Ga at 1.79 Å (4 O), Ga at 1.98 Å (5 O), Ga at 1.98 Å (5 O)", "from_the_defect_Å": 2.69, "in_the_perfect_film": "Ga at 1.83 Å (4 O), Ga at 1.88 Å (4 O), Ga at 2.03 Å (5 O)", "moved_from_there_Å": 0.14, "in_the_perfect_film_in_r²SCAN": {"C_Q_MHz": 6.05, "η": 0.47}, "C_Q_MHz": {"r²SCAN": 5.13, "LAK": 4.9, "HSE06": 5.23}, "η": {"r²SCAN": 0.73, "LAK": 0.73, "HSE06": 0.74}}, {"nucleus": "⁷¹Ga of atom 40", "is": "the nearest metal to an H on metal", "neighbours": "O at 1.87, 1.90, 1.94 and 2.08 Å; H at 1.69 Å; nearest metal Ga at 2.85 Å", "from_the_defect_Å": 1.69, "in_the_perfect_film": "O at 1.83, 1.83, 1.84 and 1.87 Å; nearest metal Zn at 2.95 Å", "moved_from_there_Å": 0.3, "in_the_perfect_film_in_r²SCAN": {"C_Q_MHz": 16.1, "η": 0.72}, "C_Q_MHz": {"r²SCAN": -11.6, "LAK": -11.8, "HSE06": -11.7}, "η": {"r²SCAN": 0.68, "LAK": 0.66, "HSE06": 0.7}}], "other_atoms_within_4_Å": {"columns": "the atom (and its neighbours), its distance from the defect in Å, C_Q in MHz in the perfect film in r²SCAN, the same here in r²SCAN, LAK and HSE06, and η here in r²SCAN", "rows": ["Ga 18 (5 O and 1 H, was 5 O) 1.76 -11.9 10.9 11.2 11.2 0.76", "O 166 (Ga3Zn, was Ga3) 2.45 4.39 -2.51 -2.36 -2.59 0.39", "O 90 (Ga2Zn) 2.46 5.31 4.77 4.38 4.99 0.69", "O 120 (Ga3) 2.53 5.99 5.99 5.60 6.23 0.34", "O 81 (Ga3) 2.68 4.81 5.93 5.61 6.09 0.20", "O 73 (Ga2Zn) 3.02 4.82 4.71 4.46 4.90 0.77", "O 140 (Ga2Zn) 3.08 -5.07 -5.06 -4.74 -5.31 0.76", "O 142 (Ga3, was Ga2) 3.22 5.55 5.47 5.15 5.64 0.50", "Ga 7 (4 O) 3.24 15.6 14.9 15.0 15.5 0.30", "Ga 4 (4 O) 3.25 26.7 23.6 23.7 24.4 0.72", "O 154 (Ga2Zn) 3.42 4.76 4.15 3.92 4.27 0.09", "Ga 47 (4 O) 3.58 -11.0 11.8 11.7 12.5 0.92", "O 129 (GaZn2) 3.62 4.71 4.89 4.57 5.07 0.63", "Zn 58 (3 O) 3.64 61.5 56.3 57.0 56.6 0.07", "O 159 (Ga2Zn) 3.70 5.41 5.07 4.86 5.16 0.59", "Ga 39 (5 O, was 4 O) 3.74 19.0 12.3 12.3 12.6 0.17", "Zn 65 (5 O, was 4 O) 3.78 51.5 -23.7 -24.2 -24.5 0.95", "Ga 10 (5 O, was 4 O) 3.80 23.3 23.2 23.7 24.0 0.65", "O 162 (Ga2Zn, was Ga2Zn2) 3.82 5.48 5.55 5.33 5.65 0.27", "Ga 1 (4 O) 3.84 -27.7 -26.9 -27.2 -28.1 0.78", "O 149 (Ga3) 3.99 4.36 4.31 4.11 4.43 0.29"]}, "run_times": ["r²SCAN ground state, with core levels and field gradients, in VASP, 2 runs (168 to 169 atoms): 451 to 605 s each on 16 vCPUs (Intel Xeon).", "LAK ground state, with core levels and field gradients, in VASP (169 atoms): 471 s on 16 vCPUs (Intel Xeon).", "HSE06 ground state, with core levels and field gradients, in VASP (169 atoms): 3,300 s on 16 vCPUs (AMD EPYC)."]}